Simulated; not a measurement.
{"formula": "PuMgBe2H8", "space_group": "P-3", "property": "orbital make-up of the electronic states", "method": {"name": "r²SCAN, with Löwdin's projections of the states", "program": "our DFT code", "known_error": "In our tests on 61 crystals, our DFT code and VASP agreed within 0.05 eV on a centre and 1 point on a share nine times in ten, but another choice of orbitals often changes a share by 10 to 60% of itself, and typically moves a centre by 0.1 eV, or by 0.3 for an early metal's d and 0.7 for a metal's p."}, "notes": ["Our DFT code projects the states on free atoms' orbitals, made orthogonal by Löwdin's method, and our own script averages over energy, so counts and shares are approximate.", "A shell's centre is the mean energy of the middle 80% of its filled states, over all its element's atoms, and its marks are the means around their 10% and 90% points. Its count includes its share of the bonds, so a formally empty shell has one too.", "Energies are from the Fermi level, and states are counted down to −12 eV, or −17 for Pu 6d. A shell may have gaps between its marks, so its centre is a mean and needn't be a level. Weight in a distant band can pull a mark far out, and the centre too.", "In reality the 5f states of Pu are much changed by spin–orbit coupling and by correlation, which are left out, so their figures are only a rough guide.", "Densities of states are of both spins, and are converged to about 5%, except beside narrow peaks and in dips. Those at the Fermi level are averaged over about 0.1 eV, so beside a steep edge they take in its tail.", "The rest of the states lies in shells that aren't named, such as most elements' outer s, or in no orbital, as between the atoms. Most metals' empty p shells aren't projected on, so their neighbours' counts and shares take in part of that weight.", "The d shell of Pu is wide enough to take in part of the neighbours' states, so its weight in the filled states and at the Fermi level can be too high.", "The remaining notes are on the crystal's structure and ground state.", "A partly filled 5f shell has several states in r²SCAN, and a calculation can end in one that is up to 0.1 eV per atom above the lowest, with another gap and another ranking of the magnetic orders. In our tests, r²SCAN's volumes for metals with moments on plutonium ran from 6% too small to 10% too large.", "The ground state's moments on plutonium are the spins alone, without the orbital moments that spin–orbit coupling brings. The real moments on plutonium, and their order, may be quite different, and in many such metals they vanish.", "DFT can miss strong correlation in the 5f bands of plutonium, so the real states at the Fermi level may be quite different.", "r²SCAN can give a metal moments that are too large, or that the real one lacks, and can choose the wrong order."], "caution": "The crystal's structure or ground state is in some doubt; see the notes after the results.", "values": {"filled_shells": {"Pu 6d": {"electrons_per_atom": 1.7, "centre_eV": -6.45, "lower_mark_eV": -8.7, "upper_mark_eV": -2.8}, "Pu 5f": {"electrons_per_atom": 5.8, "centre_eV": -0.76, "lower_mark_eV": -1.7, "upper_mark_eV": -0.3}, "H 1s": {"electrons_per_atom": 1.1, "centre_eV": -6.39, "lower_mark_eV": -9.0, "upper_mark_eV": -4.9}}, "states_at_the_fermi_level_per_eV_per_atom": 0.05, "mean_states_per_eV_per_atom_in_ranges_from_the_fermi_level": {"−1.5 to 0 eV": 0.33, "−0.3 to 0 eV": 0.25, "0 to 0.3 eV": 0.13, "0 to 1.5 eV": 0.22}, "shares_at_the_fermi_level_percent": {"Pu 5f": 44, "Pu 6d": 35, "H 1s": 5, "the rest": 16}, "states_at_the_fermi_level_per_eV_per_atom_of_its_element": {"Pu 6d": 0.21, "Pu 5f": 0.26, "H 1s": 0.004}}, "structure": {"cell": {"a": 4.413, "c": 6.697}, "sites": [["Pu", "1a", 0, 0, 0], ["Mg", "1b", 0, 0, 0.5], ["Be", "2d", "1/3", "2/3", 0.2491], ["H", "2d", "1/3", "2/3", 0.0328], ["H", "6g", 0.0472, 0.3359, 0.3047]], "relaxed_in": "r²SCAN", "starting_structure": "a calculated one from the Alexandria database"}, "ground_state": {"method": "r²SCAN", "program": "our DFT code", "energy_above_hull_meV_per_atom": 44, "magnetic_order": "ferromagnetic", "kind_of_order_is_decided_in_this_method": false}, "notes_on_the_results": {"notes": ["Within 1.5 eV of the Fermi level the density of states, per eV and atom and averaged over about 0.1 eV, is highest (0.77) at −0.35 eV. It stays above half of that from −0.47 to −0.23 eV. Unaveraged, it is under 0.002, as in a gap or a very light band, from about −4.42 to −1.42 eV.", "The remaining notes are on the crystal's structure and ground state.", "The magnetic order is undecided, since an order that lay near or below parallel spins in rougher runs has no final run on this structure.", "A distortion to a lower symmetry strains the crystal by up to 0.3% and shifts atoms by up to 0.02 Å, which is averaged out in the structure that is given.", "The ground state's bands, in r²SCAN, touch or overlap only slightly, and that functional can close a real gap.", "Spin–orbit coupling takes the ground state's density of states at the Fermi level from 0.05 to 0.13 per eV per atom."]}, "run_times": {"this_property": ["Our DFT code, r²SCAN single point with density of states (24 atoms, 324 k-points, 1,600-point k-mesh for the density of states, spin-polarised): 4.8 min on 16 vCPUs (Intel Xeon)."]}}